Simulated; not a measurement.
{"formula": "Ag2BeSnSe4", "space_group": "I-42m", "property": "doping limits", "method": {"name": "r²SCAN+rVV10 supercells of the charged native defects, at one k-point, corrected for their size, and set against HSE06's band edges", "program": "VASP 6.6.1, with our DFT code for the band edges and the permittivity, and pydefect 0.10.1 for the correction", "known_error": "Where two crystals' limits differed by 0.75 eV or more, the one with the lower value had reached the higher measured carrier density in 26 of 26 p-type pairs, mostly against three oxides, and 36 of 47 n-type ones, and in wide gaps the limits can be too hopeful by 0.7 eV or more."}, "notes": ["A limit is the Fermi level at which the first of these native defects costs nothing, and says nothing of whether a dopant dissolves or is shallow.", "The remaining notes are on the crystal's structure and ground state.", "The ground state's two gaps alone don't show whether spin–orbit coupling has inverted the bands.", "r²SCAN+rVV10 puts Cu's and Ag's filled d levels too high, so such a compound's gap is typically 0.6 to 1.1 eV too narrow, and can close."], "caution": "Some of these results are doubtful; see the notes after them.", "structure": {"cell": {"a": 5.52, "c": 12.643}, "sites": [["Ag", "4d", 0, 0.5, 0.25], ["Be", "2a", 0, 0, 0], ["Sn", "2b", 0, 0, 0.5], ["Se", "8i", 0.2254, 0.2254, 0.1116]], "relaxed_in": "r²SCAN+rVV10", "starting_structure": "a calculated one, made by putting other elements into a structure from the Materials Project or the Crystallography Open Database and relaxing it with the learned potential PET-OMat"}, "values": {"host_band_gap_eV": 0.72, "p_type_limit_above_valence_band_eV": -0.19, "n_type_limit_below_conduction_band_eV": 0.01, "growth_for_these_limits": "the best for each doping"}, "ground_state": {"method": "r²SCAN+rVV10", "program": "our DFT code", "energy_above_hull_meV_per_atom": 54, "magnetic_order": "none"}, "notes_on_the_results": {"notes": ["The limits are from vacancies of Ag, Be, Sn and Se; interstitial Ag, Be, Sn and Se; the antisites Se on Ag, Se on Be, Se on Sn, Ag on Se, Be on Se, Be on Ag, Sn on Ag, Sn on Be, Ag on Sn, Be on Sn and Sn on Se. Net charges are in brackets, with any spin. With its electrons paired, each is taken at its usual charges, or, if it has none, at growing charges of both signs, up to one that is too great for it, and beyond 4 only as far as its ions' full charges lead. Unpaired electrons are tried where one of those states has a level for them. A listed state needn't be the defect's stable one anywhere in the gap, and at a high charge may include carriers that the host traps beside it. The supercell has 48 atoms, and its images lie 10.8 Å apart. There, at one mean-value k-point, away from Γ, VASP relaxed 65 defect structures with PBEsol, and then, with r²SCAN+rVV10, each defect's best at each charge that it held. A relaxation stops, often at its first step in the second functional, once it is predicted to gain under 4 meV more in the first or 8 meV in the second, and that gain is counted. One that runs out of steps may have up to 50 meV left. The size correction (after Kumagai and Oba) uses a static permittivity of 9.5 to 12.0 by axis, from our DFT code's perturbation theory with r²SCAN. That functional gives this crystal a direct gap of only 0.19 eV, so the permittivity is a rough one, from a coarse k-mesh that avoids the points of high symmetry.", "Aligned by the mean electrostatic potential, HSE06's valence-band top lies 0.35 eV below r²SCAN+rVV10's, and its conduction-band bottom 0.22 eV above r²SCAN+rVV10's, whose gap is 0.15 eV with the supercell's settings. These values leave out spin–orbit coupling, which narrows the ground state's gap by 0.06 eV. The chemical potentials are bounded by the crystal's competing phases, calculated in our DFT code with r²SCAN+rVV10 at 0 K. Any lower form of its own formula is ignored. These energies put the crystal 54 meV per atom above its competing phases of other formulas, so it is taken as level with them, which narrows the chemical potentials' range or fixes them. No growth is in equilibrium with so unstable a crystal. Its own atoms' chemical potentials are on average 0.05 eV higher than those that are used, and one element's may be many times that, which could shift a limit either way.", "p-type limit: −0.19 eV, counted from the valence-band top into the gap, and so inside the band. Only with the Fermi level there would Sn on Be (2+) cost nothing. By HSE06's edges that is too near the edge to tell whether p-type doping is hindered. This is with chemical potentials, counted from the elements at 0 K, of −0.17 eV for Ag, −1.84 eV for Be, −1.24 eV for Sn and −0.05 eV for Se, in equilibrium with solid BeSe from the Materials Project, solid SnSe₂ from the Materials Project, solid Ag₈SnSe₆ from the Materials Project and solid AgSe₂ (structure by analogy). The limit depends on how stable solid AgSe₂ really is, for which only a predicted structure was used.", "In that growth, with the Fermi level at the valence-band top, the formation energies, in the order in which the donors would pin it, are 0.37 eV for Sn on Be (2+), 0.48 eV for Be on Ag (+), 0.66 eV for interstitial Ag (+), 1.94 eV for Se on Be (2+), 1.02 eV for Se on Ag (+), 2.43 eV for interstitial Sn (2+), 2.66 eV for Be on Se (2+), 1.42 eV for Sn on Ag (+) and 1.50 eV for Ag on Se (+). Sn on Be (2+) has 4 Se at 2.56 Å, where Be had 4 Se at 2.26 Å.", "n-type limit: 0.01 eV, counted from the conduction-band bottom into the gap. With the Fermi level there, the Ag vacancy (−) costs nothing. By HSE06's edges that is too near the edge to tell whether n-type doping is hindered. This is with chemical potentials, counted from the elements at 0 K, of −0.10 eV for Ag, −1.70 eV for Be, −0.95 eV for Sn and −0.19 eV for Se, in equilibrium with solid BeSe from the Materials Project, solid SnSe₂ from the Materials Project, solid Ag₈SnSe₆ from the Materials Project and solid AgSnSe₂ from the Materials Project.", "In that growth, with the Fermi level at the conduction-band bottom, the formation energies, in the order in which the acceptors would pin it, are −0.01 eV for the Ag vacancy (−), 0.31 eV for the Be vacancy (2−), 0.75 eV for Be on Sn (2−), 0.56 eV for the Be vacancy (−, spin 1/2), 0.59 eV for Be on Sn (−, spin 1/2), 1.18 eV for Ag on Sn (2−, spin 1/2), 1.95 eV for Ag on Se (3−), 2.57 eV for the Sn vacancy (3−, spin 1/2), 3.59 eV for the Sn vacancy (4−), 1.90 eV for the Sn vacancy (2−, spin 1), 0.96 eV for Ag on Sn (−), 1.22 eV for Ag on Se (−), 2.62 eV for interstitial Se (2−), 1.71 eV for the Sn vacancy (−, spin 1/2) and 2.28 eV for interstitial Se (−, spin 1/2). Where a defect costs more at a greater charge, by these energies it never takes that charge with the Fermi level in the gap. For Be on Se (4−) there is only a rough estimate from PBEsol, by which it would pin the Fermi level later. Around the Ag vacancy (−), its 4 nearest Se (at first 2.63 Å away) move about 0.2 Å inwards.", "The Se vacancy (2+), the Se vacancy (+), interstitial Be (2+), interstitial Be (+), interstitial Sn (4+), interstitial Sn (3+), Se on Ag (3+), Se on Ag (2+), Se on Be (4+), Se on Be (+), Se on Be (3+), Se on Sn (2+), Se on Sn (+), Ag on Se (3+), Ag on Se (2+), Be on Se (4+), Be on Se (3+), Sn on Ag (3+) and Sn on Ag (2+) are left out, since each doesn't hold that charge here, and takes electrons from the valence band or from distant atoms. The Se vacancy (2−), Ag on Sn (3−), Be on Se (2−) and Sn on Se (2−) are left out, since each doesn't hold that charge here, and gives electrons to the conduction band or to distant atoms. Whether a defect holds a charge was tested only in PBEsol or r²SCAN, so a state that is left out might be held with the Fermi level between r²SCAN's band edge and HSE06's. Both limits lie beyond r²SCAN's own band edges, so such a state could pin the Fermi level sooner. A hole or an electron in a wide orbital that is made of a band's own states is taken to move with that band's edge from r²SCAN to HSE06. The formation energies above include that change, which is 0.71 eV for Se on Be (2+) and 0.35 eV for the Be vacancy (−, spin 1/2)."]}, "run_times": {"this_property": ["Our DFT code, r²SCAN single point, 2 runs (8 atoms): 7 s (75 k-points) and 14 s (200 k-points) on 4 vCPUs (AMD EPYC).", "Our DFT code, r²SCAN single point with band energies, 3 runs (8 atoms, 147 k-points): from 9 s (bands at 3 k-points) to 18 s (bands at 70 k-points) on 4 vCPUs (AMD EPYC), summing to 37 s.", "Our DFT code, HSE06 single point with band energies, 2 runs (8 atoms, 75 k-points): 51 s (bands at 1 k-point) and 80 s (bands at 3 k-points) on 16 vCPUs (AMD EPYC).", "Our DFT code, HSE06 single point (8 atoms, 75 k-points): 19 s on 16 vCPUs (AMD EPYC).", "Our DFT code, r²SCAN single point with band energies (8 atoms, 147 k-points, bands at 4 k-points): 10 s on 4 vCPUs (Intel Xeon 6975P-C).", "Our DFT code, r²SCAN DFPT permittivity and Born charges with their ground state (8 atoms, 75 k-points): 32 min on 4 vCPUs (Intel Xeon Platinum 8124M).", "Our DFT code, r²SCAN DFPT Γ-point phonons with their ground state (8 atoms, 75 k-points): 54 min on 4 vCPUs (Intel Xeon 6975P-C).", "pydefect, finite-size charge corrections, 96 runs: 2 to 3 s each on 4 vCPUs (AMD EPYC), summing to 3.6 min.", "Its runs, timed or not, include those on the perfect crystal, and any on an element, but not those behind its hull of competing phases."]}}